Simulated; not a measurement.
{"formula": "Rb3KAu2Sb2", "space_group": "Pm", "property": "electric field gradients and quadrupole couplings", "method": {"name": "r²SCAN+rVV10", "program": "dft", "known_error": "These runs use's own PAW data, which differ from the ground state's."}, "notes": ["The gradients are for atoms at rest. Vzz is the tensor's principal value of largest size. A coupling is the size of eQVzz/h, for the isotope's tabulated quadrupole moment Q (Stone, IAEA, INDC(NDS)-0833, 2021). A site's number counts its element's sites in the structure's order.", "Spin–orbit coupling is left out, which can move the gradients at and beside Au and Sb. In our tests it moved some heavy elements' by next to nothing, and Bi's in Bi₂Se₃ by over half.", "The remaining notes are on the crystal's structure and ground state.", "The gap in r²SCAN+rVV10 is typically 20 to 30% too narrow, by our tests."], "values": {"sites": {"Rb1": {"Vzz_1e21_V_per_m2": -2.32, "asymmetry": 0.53, "isotope": "87Rb", "quadrupole_coupling_size_MHz": 7.47, "highest_NQR_line_MHz": 3.91}, "Rb2": {"Vzz_1e21_V_per_m2": -1.0, "asymmetry": 0.41, "isotope": "87Rb", "quadrupole_coupling_size_MHz": 3.24, "highest_NQR_line_MHz": 1.66}, "Rb3": {"Vzz_1e21_V_per_m2": -2.32, "asymmetry": 0.63, "isotope": "87Rb", "quadrupole_coupling_size_MHz": 7.48, "highest_NQR_line_MHz": 3.98}, "K": {"Vzz_1e21_V_per_m2": -0.29, "asymmetry": 0.3, "isotope": "39K", "quadrupole_coupling_size_MHz": 0.416, "highest_NQR_line_MHz": 0.211}, "Au": {"Vzz_1e21_V_per_m2": -49.5, "asymmetry": 0.04, "Vzz_axis": "towards a neighbouring Sb", "isotope": "197Au", "quadrupole_coupling_size_MHz": 654, "highest_NQR_line_MHz": 327}, "Sb1": {"Vzz_1e21_V_per_m2": -15.5, "asymmetry": 0.18, "isotope": "121Sb", "quadrupole_coupling_size_MHz": 203, "highest_NQR_line_MHz": 60.6}, "Sb2": {"Vzz_1e21_V_per_m2": -12.5, "asymmetry": 0.13, "isotope": "121Sb", "quadrupole_coupling_size_MHz": 165, "highest_NQR_line_MHz": 49.2}}}, "structure": {"cell": {"a": 6.488, "b": 6.695, "c": 6.891, "beta": 107.61}, "sites": [["Rb", "1a", 0, 0, 0], ["Rb", "1a", 0.3498, 0, 0.6753], ["Rb", "1b", 0.0325, 0.5, 0.3111], ["K", "1b", 0.6866, 0.5, 0.6359], ["Au", "2c", 0.5139, 0.2517, 0.1619], ["Sb", "1a", 0.7675, 0, 0.4255], ["Sb", "1b", 0.2692, 0.5, 0.8866]], "relaxed_in": "r²SCAN+rVV10", "starting_structure": "a calculated one from the Open Quantum Materials Database"}, "ground_state": {"method": "r²SCAN+rVV10", "program": "dft", "energy_above_hull_meV_per_atom": 3, "magnetic_order": "none"}, "notes_on_the_results": {"notes": ["Among the atoms of Au, Vzz lies along 2 different directions.", "By Löwdin's projections in the DFT code, Au's d orbitals hold 9.80 electrons, and dxy + dx²−y² − (dxz + dyz)/2 − dz² is +0.15, with z along the axis of Vzz. These counts move charge from anions to cations, so they compare only between sites with like neighbours, and to about 0.03 electron. A positive imbalance makes Vzz more positive, but uneven p orbitals, which aren't counted, often outweigh it.", "The gradient at Au is less sure than the known error says. Those of linear gold(I) were 11 to 38% too small, and those of square-planar gold(III) up to 1.9 mm/s off, most of all where the measured one is near zero."]}, "run_times": {"this_property": ["r²SCAN+rVV10 single point with electric field gradients (8 atoms, 150 k-points): 37 s on 4 vCPUs (Intel Xeon).", "r²SCAN+rVV10 single point (8 atoms, 150 k-points): 68 s on 4 vCPUs (Intel Xeon).", "Together these used 7.0 vCPU-minutes."]}}